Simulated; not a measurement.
{"formula": "Tb6FeBi2", "space_group": "P-62m", "property": "altermagnetism and spin splitting", "method": {"name": "r²SCAN+rVV10", "program": "our DFT code", "known_error": "Its classing of a given order agreed with a second analysis for all 137 antiferromagnets in our tests, so it is as sure as the calculated order and structure."}, "notes": ["The class leaves out the moments of the 4f electrons that are held in the core, and so holds only while those have no order of their own.", "The values leave out spin–orbit coupling.", "The remaining notes are on the crystal's structure and ground state.", "Tb is calculated as trivalent, with its 4f electrons held in the core, so their moment and levels are left out. Its PAW file is pslibrary's, regenerated with an added f projector that was set by agreement with VASP.", "r²SCAN puts the magnetic metals Cr, Fe and Co too low in energy beside many of their compounds, so one that has been made can seem unstable, most of all where that element is among its competing phases.", "r²SCAN+rVV10 can give a metal moments that are too large, or that the real one lacks, and can choose the wrong order."], "caution": "The crystal's structure or ground state is in some doubt; see the notes after the results.", "structure": {"cell": {"a": 8.334, "c": 4.172}, "sites": [["Tb", "3f", 0.4, 0, 0], ["Tb", "3g", 0.7654, 0, 0.5], ["Fe", "1a", 0, 0, 0], ["Bi", "2d", "1/3", "2/3", 0.5]], "relaxed_in": "r²SCAN+rVV10", "starting_structure": "a calculated one from the Materials Project"}, "values": {"is_altermagnet_without_4f_moments": false, "largest_spin_moment_within_a_sphere_without_4f_moments_μB": 2.68}, "ground_state": {"method": "r²SCAN+rVV10", "program": "our DFT code", "energy_above_hull_meV_per_atom": 19, "magnetic_order_without_4f_moments": "antiferromagnetic", "kind_of_order_is_decided_in_this_method": false}, "notes_on_the_results": {"notes": ["In the calculated order, spins are parallel out to 4.17 Å, and opposed in 1/4 of the Fe–Fe pairs at 8.34 Å and in 1/3 at 9.32 Å. The real crystal's pattern can be another.", "It isn't an altermagnet, since a translation takes one spin's atoms to the other's, which makes the two spins' bands the same at every k-point. None of the orders that were searched is one.", "The remaining notes are on the crystal's structure and ground state.", "The magnetic order is undecided, since the lowest states are too close to rank with confidence.", "In its magnetic order, a distortion shifts atoms by up to 0.07 Å, which is averaged out in the structure that is given.", "Its lanthanide's own metal may have a lower magnetic order or stacking than we have counted, which could raise the energy above the hull slightly."]}}